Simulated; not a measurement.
{"formula": "Pb2NdAl3O8", "space_group": "Pn-3m", "property": "refractive index and optical absorption", "method": {"name": "r²SCAN by independent particles, moved to HSE06's gap, without excitons, local fields, phonons or spin–orbit coupling", "program": "our DFT code", "known_error": "We have no test with 4f electrons held in the core, and in our tests on 54 other crystals with direct gaps over 1.2 eV, it missed the refractive index measured below the gap by 3% on average."}, "notes": ["If p, d or f levels of Pb form a band edge, spin–orbit coupling mixes them, which can brighten a weak or forbidden transition, though not one that parity forbids. The 4f electrons of Nd are held in the core, so every transition from or to them is missing, and the real crystal can absorb light below these onsets.", "The onsets share the error of HSE06's gap. In our tests on 56 compounds of Tl, Pb or Bi, HSE06 without spin–orbit coupling missed the measured gap by 0.5 eV on average, and was usually too wide.", "Coordinates of k are in the reciprocal axes of the conventional cell.", "The remaining notes are on the crystal's structure and ground state.", "Nd is calculated as trivalent, with its 4f electrons held in the core, so their moment and levels are left out. Its PAW file is pslibrary's, regenerated with an added f projector that was set by agreement with VASP.", "The gap in r²SCAN is usually too narrow, but the 4f levels that are left out, above all Pr's and Tb's, can really lie inside a wide gap, and make the real one narrower still.", "With spin–orbit coupling a gap in r²SCAN is usually too narrow, so it needn't be nearer the real one than the gap without.", "The ground state's values with spin–orbit coupling are our DFT code's without it, plus the changes that VASP finds in r²SCAN, since our DFT code can't add it with our PAW files that hold 4f electrons in the core."], "caution": "Some of these results are doubtful; see the notes after them.", "values": {"refractive_index_at_long_wavelengths": 1.89, "electronic_permittivity": 3.59, "refractive_index_at_589_nm": 1.94, "abbe_number": 28, "onset_of_direct_absorption_at_1_per_μm_eV": 4.45, "onset_above_band_gap_eV": 0.38, "onset_of_direct_absorption_at_10_per_μm_eV": 5.01, "direct_absorption_at_589_nm_per_μm": 0, "efficiency_of_an_ideal_solar_cell_0.5_μm_thick_by_direct_absorption_percent": 0.0}, "structure": {"origin_choice": 2, "cell": {"a": 9.546}, "sites": [["Pb", "8e", 0.3827, 0.3827, 0.3827], ["Nd", "4b", 0, 0, 0], ["Al", "12f", 0.5, 0.25, 0.75], ["O", "8e", 0.1418, 0.1418, 0.1418], ["O", "24k", 0.0938, 0.0938, 0.7635]], "relaxed_in": "r²SCAN", "starting_structure": "a measured one from the Crystallography Open Database"}, "ground_state": {"method": "r²SCAN", "program": "our DFT code", "energy_above_hull_meV_per_atom": 16, "magnetic_order_without_4f_moments": "none"}, "notes_on_the_results": {"notes": ["Every transition is moved up by 0.79 eV, which makes the least direct gap 4.37 eV, as in HSE06. The band gap in HSE06 is 4.07 eV, and without phonons nothing is absorbed between the two.", "The transition across r²SCAN's least direct gap, at a point near k = (0.49, 0.42, 0.39), is weak: its Kane energy 2|p|²/m is 0.08 eV, as a mean over polarisations. That is summed over the 3 transitions within about 0.03 eV of the lowest. The first transition at that point whose mean Kane energy is 1 eV or more lies 0.89 eV higher.", "Up to 11 eV, the mean ε₂, smoothed by 0.1 eV, has peaks of 5.5 at 7.0 eV, 4.2 at 9.0 eV and 2.5 at 10.2 eV.", "Spin–orbit coupling, which is left out, narrows the least direct gap by an estimated 0.47 eV, and may move the onsets by as much.", "The remaining notes are on the crystal's structure and ground state.", "The ground state's band edges weren't searched for again with spin–orbit coupling, so its gap with that may be too wide."]}, "run_times": {"this_property": ["Our DFT code, HSE06 single point with band energies (56 atoms, 2×2×2 k-mesh, bands at 1 k-point): 2.9 min on 32 vCPUs (AMD EPYC).", "Our DFT code, r²SCAN single point with independent-particle optics (56 atoms, 3×3×3 k-mesh, 391 bands, k·p interpolation between the k-points): 2.5 min on 4 vCPUs (AMD EPYC).", "Our DFT code, r²SCAN single point with independent-particle optics (56 atoms, 3×3×3 k-mesh, 1 k-point for the optics, 120 empty bands): 22 s on 16 vCPUs (AMD EPYC).", "Together these used 1.8 vCPU-hours."]}}